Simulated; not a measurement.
{"formula": "LiYbW2O8", "space_group": "P2/c", "property": "magnetic ground state among collinear orders", "method": {"name": "r²SCAN", "program": "dft", "known_error": "On compounds of Ce, Yb and the actinides in our tests, it told rightly whether a magnet has a net moment or is an antiferromagnet in 29 of 41, and gave moments to 30 of 43 that have no magnetic order."}, "notes": ["The moments are spins alone, and a site's is that within a sphere whose radius is about 0.4 of its atom's shortest bond.", "The values with spin–orbit coupling rest on a further run, with no atom moved and the spins started along c. All the others leave it out.", "r²SCAN binds trivalent Yb too weakly, by about 0.6 eV for each Yb atom beyond its usual error, and divalent YbCl₂ by 0.4, in our tests against measurement. It also puts Yb's filled 4f levels too high, which narrows the gap of a compound of divalent Yb or closes it.", "Beside the open 4f shell of trivalent Ce, Eu or Yb, the gap in r²SCAN usually opens at the 4f levels, and was 4 to 8 times too narrow in our tests on five oxides.", "With spin–orbit coupling a gap in r²SCAN is usually too narrow, so it needn't be nearer the real one than the gap without."], "caution": "Some of these results are doubtful; see the notes after them.", "structure": {"cell": {"a": 4.964, "b": 5.864, "c": 10.837, "beta": 114.72}, "sites": [["Li", "2e", 0, 0.2309, 0.25], ["Yb", "2f", 0.5, 0.8161, 0.25], ["W", "4g", 0.2654, 0.32, 0.0159], ["O", "4g", 0.1552, 0.3935, 0.5976], ["O", "4g", 0.2266, 0.1261, 0.1336], ["O", "4g", 0.2822, 0.1356, 0.8877], ["O", "4g", 0.3466, 0.4071, 0.3881]], "relaxed_in": "r²SCAN", "starting_structure": "a calculated one from the Materials Project"}, "values": {"magnetic_order": "antiferromagnetic", "kind_of_order_is_decided_in_this_method": false, "net_moment_μB_per_formula_unit": 0.0, "site_moments_μB": {"Yb": [0.94, -0.94]}, "with_spin_orbit": {"sizes_of_spin_moments_μB": {"Yb": 0.86}}, "without_it_on_the_same_k_points": {"sizes_of_spin_moments_μB": {"Yb": 0.94}}, "list_of_orders": [{"order": "spins opposed in all of the Yb–Yb pairs at 4.96 Å, half at 5.81 Å and none at 5.89 Å", "energy_meV_per_magnetic_atom": -15.3}, {"order": "the ground state's order (spins opposed in none of the Yb–Yb pairs at 4.96 Å, half at 5.81 Å and all at 5.89 Å)", "energy_meV_per_magnetic_atom": -15.3}, {"order": "spins opposed in all of the Yb–Yb pairs at 4.96 Å, half at 5.81 Å and all at 5.89 Å", "energy_meV_per_magnetic_atom": -15.2}, {"order": "spins opposed in none of the Yb–Yb pairs at 4.96 Å, half at 5.81 Å and none at 5.89 Å", "energy_meV_per_magnetic_atom": -15.1}, {"order": "parallel spins", "energy_meV_per_magnetic_atom": 0}]}, "ground_state": {"method": "r²SCAN", "program": "dft", "energy_above_hull_meV_per_atom": 0}, "notes_on_the_results": {"notes": ["By their coarse meshes of k-points, the list's energies can be several meV off.", "The magnetic order is undecided, since the states that were compared may fill their orbitals differently. The values are for the one that ends lowest. Spins are parallel out to 4.96 Å, and opposed in half of the Yb–Yb pairs at 5.83 Å and in all at 5.86 Å.", "This is the lowest state found from 13 collinear starts. The list's distances and energies, per Yb, are from rougher runs with fewer k-points, on the structure relaxed from parallel spins. With the two compared states relaxed and with the full k-points, this state lies 19.3 meV per Yb below parallel spins. The order that is lowest in the list has no final run to set against this one, so the pattern of the opposed spins is in doubt. The list leaves out further states, from −0.2 up.", "In our runs on such 4f spins, the parallel order and the best opposed one mostly lie within a few meV, so a difference this large probably comes from another filling of the 4f orbitals. So the order is in doubt.", "In its magnetic order, a distortion strains the crystal by up to 0.6% and shifts atoms by up to 0.03 Å, which is averaged out in the structure that is given.", "The ground state's band edges weren't searched for again with spin–orbit coupling, so its gap with that may be too wide."]}}